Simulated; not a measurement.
{"series": "Core levels of the products of the adsorption of SiHx on bare W(110)", "what_changes": "the number of H", "about": "These values are gathered from the members' own records, and the series may have further members that aren't given here. A pair of members is compared in the methods that have both. The methods disagree on it if two put it in opposite orders, each by more than any stated margin, and it's otherwise too close to tell if one is within that margin. Signs are counted likewise. A percentage is null where the mean size is within the margin. Agreement between methods doesn't show that they're right.", "quantities": [{"quantity": "Si 2p3/2 binding energy from the Fermi level, in eV", "methods_and_checks": ["Plane-wave PAW DFT in VASP 6.6.1, as the difference of total energies with and without a core hole, corrected on a surface for the hole's periodic images. Each functional takes the same structure, which r²SCAN+rVV10 in our DFT code relaxed, mostly from a learned potential's proposal. Each element's binding energies are tied to one measured line, so the functionals' agreement on their size shows little, and it's their changes between members that test them. The runs have a frozen core, and on our test molecules r²SCAN's 2p shifts of Al, Si, P and S were on average 6 to 7% larger than all-electron PySCF's, by up to 0.6 eV, and some metals' were off by as large a share or more. A small shift whose initial- and final-state parts nearly cancel can be off by a larger one. A member with unlike atoms of an element gives the sort that its note names. Unless the quantity names an element, that atom can be of another element from one member to the next, as the one that binds comes first. Outside metals each face has its own zero, its vacuum level, so a change of binding energy between faces includes that of their potentials, and spectra wouldn't show it as it stands. Members can differ in their site and coverage, and their own records have the known errors."], "members": [{"member": "SiH2", "note": "2p3/2 of Si, bonded to 4 W of the surface; its sort is unchecked against measurements", "r²SCAN": 98.11, "RPBE": 98.24, "PBEsol": 98.44}, {"member": "SiH4", "note": "2p3/2 of Si in SiH3, bonded to 3 H, and to 3 W of the surface; its sort is unchecked against measurements", "r²SCAN": 99.73, "RPBE": 99.78, "PBEsol": 99.83}], "agreement": {"margin": 0.1, "all methods": {"on_each_member's_sign": {"agree": 2, "disagree": 0}, "on_each_pair's_order": {"agree": 1, "disagree": 0}}, "RPBE against r²SCAN": {"on_each_member's_sign": {"agree": 2, "disagree": 0}, "on_each_pair's_order": {"agree": 1, "disagree": 0}, "mean_difference": 0.09, "mean_absolute_difference_as_percent_of_the_mean_size": 0.1, "mean_absolute_difference_in_changes_between_members_as_percent_of_their_mean_size": 4.9}, "PBEsol against r²SCAN": {"on_each_member's_sign": {"agree": 2, "disagree": 0}, "on_each_pair's_order": {"agree": 1, "disagree": 0}, "mean_difference": 0.215, "mean_absolute_difference_as_percent_of_the_mean_size": 0.2, "mean_absolute_difference_in_changes_between_members_as_percent_of_their_mean_size": 14.2}}}, {"quantity": "shift of the named atom's line from the free molecule's, in eV", "methods_and_checks": ["Plane-wave PAW DFT in VASP 6.6.1, as the difference of total energies with and without a core hole, corrected on a surface for the hole's periodic images. Each functional takes the same structure, which r²SCAN+rVV10 in our DFT code relaxed, mostly from a learned potential's proposal. Each element's binding energies are tied to one measured line, so the functionals' agreement on their size shows little, and it's their changes between members that test them. The runs have a frozen core, and on our test molecules r²SCAN's 2p shifts of Al, Si, P and S were on average 6 to 7% larger than all-electron PySCF's, by up to 0.6 eV, and some metals' were off by as large a share or more. A small shift whose initial- and final-state parts nearly cancel can be off by a larger one. A member with unlike atoms of an element gives the sort that its note names. Unless the quantity names an element, that atom can be of another element from one member to the next, as the one that binds comes first. Outside metals each face has its own zero, its vacuum level, so a change of binding energy between faces includes that of their potentials, and spectra wouldn't show it as it stands. Members can differ in their site and coverage, and their own records have the known errors."], "members": [{"member": "SiH2", "note": "2p3/2 of Si, bonded to 4 W of the surface; counted from free SiH2's Si bonded to 2 H; its sort is unchecked against measurements", "r²SCAN": -5.26, "RPBE": -5.37, "PBEsol": -5.06}, {"member": "SiH4", "note": "2p3/2 of Si in SiH3, bonded to 3 H, and to 3 W of the surface; counted from free SiH4's Si bonded to 4 H; its sort is unchecked against measurements", "r²SCAN": -2.46, "RPBE": -2.64, "PBEsol": -2.35}], "agreement": {"margin": 0.1, "all methods": {"on_each_member's_sign": {"agree": 2, "disagree": 0}, "on_each_pair's_order": {"agree": 1, "disagree": 0}}, "RPBE against r²SCAN": {"on_each_member's_sign": {"agree": 2, "disagree": 0}, "on_each_pair's_order": {"agree": 1, "disagree": 0}, "mean_difference": -0.145, "mean_absolute_difference_as_percent_of_the_mean_size": 3.8, "mean_absolute_difference_in_changes_between_members_as_percent_of_their_mean_size": 2.5}, "PBEsol against r²SCAN": {"on_each_member's_sign": {"agree": 2, "disagree": 0}, "on_each_pair's_order": {"agree": 1, "disagree": 0}, "mean_difference": 0.155, "mean_absolute_difference_as_percent_of_the_mean_size": 4.0, "mean_absolute_difference_in_changes_between_members_as_percent_of_their_mean_size": 3.2}}}, {"quantity": "shift from the substrate's own line, of a surface atom that the species has changed, in eV", "methods_and_checks": ["Plane-wave PAW DFT in VASP 6.6.1, as the difference of total energies with and without a core hole, corrected on a surface for the hole's periodic images. Each functional takes the same structure, which r²SCAN+rVV10 in our DFT code relaxed, mostly from a learned potential's proposal. Each element's binding energies are tied to one measured line, so the functionals' agreement on their size shows little, and it's their changes between members that test them. The runs have a frozen core, and on our test molecules r²SCAN's 2p shifts of Al, Si, P and S were on average 6 to 7% larger than all-electron PySCF's, by up to 0.6 eV, and some metals' were off by as large a share or more. A small shift whose initial- and final-state parts nearly cancel can be off by a larger one. A member with unlike atoms of an element gives the sort that its note names. Unless the quantity names an element, that atom can be of another element from one member to the next, as the one that binds comes first. Outside metals each face has its own zero, its vacuum level, so a change of binding energy between faces includes that of their potentials, and spectra wouldn't show it as it stands. Members can differ in their site and coverage, and their own records have the known errors."], "members": [{"member": "SiH2", "note": "4f7/2 of surface W bonded to 10 W, and to Si of the species; its sort is unchecked against measurements", "r²SCAN": -0.34, "RPBE": -0.34, "PBEsol": -0.34}, {"member": "SiH4", "note": "4f7/2 of surface W bonded to H and 10 W, and to Si of the species; its sort is unchecked against measurements", "r²SCAN": -0.28, "RPBE": -0.26, "PBEsol": -0.27}], "agreement": {"margin": 0.1, "all methods": {"on_each_member's_sign": {"agree": 2, "disagree": 0}, "on_each_pair's_order": {"agree": 0, "disagree": 0, "too_close_to_tell": 1}}, "RPBE against r²SCAN": {"on_each_member's_sign": {"agree": 2, "disagree": 0}, "on_each_pair's_order": {"agree": 0, "disagree": 0, "too_close_to_tell": 1}, "mean_difference": 0.01, "mean_absolute_difference_as_percent_of_the_mean_size": 3.2, "mean_absolute_difference_in_changes_between_members_as_percent_of_their_mean_size": null}, "PBEsol against r²SCAN": {"on_each_member's_sign": {"agree": 2, "disagree": 0}, "on_each_pair's_order": {"agree": 0, "disagree": 0, "too_close_to_tell": 1}, "mean_difference": 0.005, "mean_absolute_difference_as_percent_of_the_mean_size": 1.6, "mean_absolute_difference_in_changes_between_members_as_percent_of_their_mean_size": null}}}]}